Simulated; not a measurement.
{"material": "amorphous SiO₂/largely crystalline HfO₂ with an oxide layer of 75% Ce and 25% Al", "family": "dipole layers between amorphous silica and largely crystalline hafnia", "design": {"dopant": "Al", "codopant": "Ce", "share": 75}, "added_cations_1e14_per_cm2": {"Al": 1.81, "Ce": 5.44}, "method": "Learned potentials made this structure. NEP89 quenched the two films, and PET-MAD relaxed them, and then, with every mass set to 25 u, melted the middle of the stack at 5000 K, held it at 3200 K for 4.5 ps, cooled it to 1400 K in 9 ps and then to 100 K, and relaxed it. r²SCAN at 500 eV (PAW, Γ point, dipole correction) then relaxed it for up to 12 steps, towards 0.12 eV/Å. Atoms tagged 0 stayed where the potentials put them, and those tagged 2 moved as one body. The undoped stacks' and crystalline oxides' values were calculated beforehand in the DFT code, with the same PAW files. A threshold shift is the vacuum step of a blank, which is the same stack with a layer of HfO₂, less this stack's.", "check_against_measurements": "This method missed its check: for six elements, differences between mean shifts were 0.32 V off, where 0.25 was allowed and predicting no change gives 0.44. That supports a large change's direction, and not its size. The other quantities are unchecked. Measured with Al alone, in other stacks: +40 mV for each 10¹⁴/cm² (Suarez-Segovia et al., IEEE Electron Device Letters), and +0.12 V for 0.56 nm of its oxide (Zheng et al., IEEE Transactions on Electron Devices, 2022). No measured shift was compared for Ce.", "limits": "There is no silicon channel, gate metal or fixed charge, and the layer was put at the interface by hand. The potentials have no explicit long-range electrostatics. PET-MAD's energies favour large dipoles more than r²SCAN's do, so it probably exaggerates differences between layers. The slab's free faces can set its gap. The melt's height is fixed by an assumed volume for each oxide, which the added thickness mostly repeats.", "note": "This is one small glass. Its step scatters from glass to glass by 0.6 to 1.2 V, depending on the layer, so only the mean of many is a prediction. A state's shares are as the DFT code divides it among the atoms, and another division would give other shares.", "zero_of_the_shifts": "The blank only adds HfO₂ to HfO₂, which should shift nothing, yet its vacuum step lies 0.26 ± 0.05 V from that of the stack with no layer, for an unknown cause. So the zero of these shifts is unsure by about that much, and those from the blank were mostly more negative than the measured ones.", "threshold_shift_of_all_cells_V": {"mean": -0.369, "standard_error": 0.062, "cells": 121, "mean_from_the_stack_with_no_layer": -0.102}, "r2SCAN": {"vacuum_step_hafnia_less_silica_eV": -1.432, "slab_gap_eV": 1.336, "highest_filled_state_shares": {"O": 0.92, "Si": 0.0, "Hf": 0.03, "Ce": 0.04, "Al": 0.0}, "lowest_empty_state_shares": {"O": 0.04, "Si": 0.0, "Hf": 0.0, "Ce": 0.96, "Al": 0.0}, "threshold_shift_V": 0.684, "largest_force_left_eV_per_angstrom": 0.106, "dopants": {"Al": {"effective_coordination_number": 4.3, "oxygen_bond_angstrom": 1.805, "share_of_its_oxygens_on_Si": 0.75, "share_of_its_oxygens_on_Hf": 0.38}, "Ce": {"effective_coordination_number": 4.84, "oxygen_bond_angstrom": 2.213, "share_of_its_oxygens_on_Si": 0.43, "share_of_its_oxygens_on_Hf": 0.52}}, "Si_O_Si_bridges": 39, "oxygens_on_one_Si": 18, "O_O_bonds": 0}, "structure_from_the_learned_potentials": {"cell_angstrom": [10.5, 10.5, 29.0], "elements": "O Si Si O Si Si O O O O O O O O Si Si O Si O O Si O Si O O O O O O O O O Si Si Si Si O Si O O O O O O O O O Si Si Si O O Si O Si Si Si O O Si O Si O O O O O O O O Si O O O O Hf O Hf Hf O O Hf O O Hf O O O O O O O O O Hf O O O O Hf Hf O Hf Hf Hf O O Hf O Hf O O Hf Hf Hf O Hf O Hf Hf O Hf O O O O O O O O O O O O Hf O O Hf O O Hf Hf O O Ce O O Al O O O O Ce O O O O Ce Al O Ce O Ce O O Ce O", "tags": "00111101010010011110101010000111100000111001111110000100010111100000100121211221211121122222111212121221122221222221121211111112212111122221121211111111111111111111111", "positions_angstrom": [[3.792, 8.636, 7.526], [7.759, 6.128, 5.793], [9.743, 0.999, 9.227], [3.982, 7.567, 16.511], [10.411, 8.736, 8.72], [1.549, 10.071, 10.584], [2.529, 9.743, 5.597], [4.186, 5.411, 9.756], [0.84, 8.974, 7.4], [9.634, 7.37, 8.729], [9.82, 1.981, 7.929], [0.315, 0.647, 5.909], [0.82, 8.731, 10.077], [5.934, 2.507, 5.503], [5.158, 8.145, 8.267], [5.69, 9.432, 14.61], [8.615, 6.236, 12.344], [3.191, 1.083, 8.962], [6.647, 1.542, 12.088], [5.305, 6.587, 7.885], [0.499, 8.377, 14.85], [7.894, 6.068, 7.404], [4.897, 6.641, 10.617], [7.062, 10.428, 5.457], [7.433, 4.034, 11.763], [6.581, 5.103, 5.345], [7.075, 1.338, 7.655], [5.059, 8.904, 5.22], [7.426, 7.683, 5.384], [6.409, 0.198, 9.958], [4.996, 8.104, 9.858], [6.116, 2.789, 9.84], [7.841, 5.49, 11.156], [0.003, 4.905, 5.932], [1.467, 10.311, 6.682], [2.9, 5.617, 5.726], [6.392, 8.9, 7.525], [5.436, 4.038, 5.81], [3.132, 2.11, 10.218], [8.185, 9.961, 12.079], [8.618, 1.458, 10.291], [0.161, 3.307, 5.779], [8.515, 2.015, 5.606], [6.439, 6.233, 10.85], [9.323, 1.315, 14.121], [0.628, 0.838, 10.074], [7.898, 2.157, 16.173], [6.252, 3.007, 11.455], [6.085, 1.44, 8.917], [7.073, 1.446, 6.036], [10.377, 5.223, 7.531], [4.625, 1.343, 8.234], [3.629, 8.592, 5.89], [8.702, 5.215, 9.785], [6.535, 8.962, 5.886], [9.963, 1.967, 6.309], [4.356, 5.309, 8.15], [9.225, 3.972, 14.757], [9.2, 5.596, 5.211], [9.316, 2.416, 15.292], [3.036, 10.188, 9.842], [7.539, 0.543, 11.124], [9.373, 9.986, 8.74], [1.372, 5.433, 5.258], [4.016, 4.548, 5.139], [2.956, 5.472, 7.352], [5.168, 4.098, 7.426], [2.117, 0.875, 7.756], [2.412, 3.903, 18.202], [3.246, 7.139, 5.318], [9.157, 5.873, 8.384], [1.97, 10.225, 12.122], [4.28, 7.477, 23.861], [9.479, 3.893, 18.182], [0.783, 10.291, 23.816], [6.082, 10.476, 19.68], [4.204, 9.231, 20.206], [0.782, 3.671, 22.326], [4.283, 8.923, 22.339], [3.175, 1.892, 14.01], [6.035, 5.086, 21.844], [2.619, 5.165, 19.766], [7.072, 10.349, 14.676], [6.644, 0.889, 17.921], [4.282, 3.67, 22.328], [1.742, 9.479, 14.967], [9.532, 9.283, 18.145], [6.034, 10.336, 21.854], [0.782, 5.037, 23.801], [7.78, 10.29, 23.815], [7.784, 5.038, 23.801], [2.533, 5.085, 21.845], [7.773, 1.198, 20.087], [0.991, 1.314, 19.722], [2.632, 0.144, 19.664], [7.78, 2.233, 23.857], [7.673, 6.318, 19.826], [7.78, 7.478, 23.86], [9.544, 1.378, 18.266], [6.031, 6.333, 23.431], [5.458, 6.314, 16.008], [4.28, 2.231, 23.859], [0.782, 8.925, 22.341], [0.68, 2.624, 18.084], [7.862, 2.485, 18.501], [2.533, 2.556, 22.044], [9.532, 7.81, 22.049], [7.782, 8.924, 22.34], [9.531, 10.337, 21.859], [5.985, 5.16, 19.698], [6.031, 7.81, 22.048], [2.532, 10.337, 21.857], [9.531, 6.332, 23.431], [9.53, 1.089, 23.44], [2.532, 6.332, 23.431], [0.801, 9.215, 20.137], [9.419, 5.125, 19.759], [0.782, 2.233, 23.856], [9.566, 0.041, 19.75], [6.032, 1.086, 23.438], [2.573, 9.388, 18.057], [0.789, 8.156, 18.204], [5.777, 6.399, 18.031], [4.373, 1.218, 19.378], [0.764, 4.228, 20.19], [4.426, 4.497, 16.545], [6.121, 3.619, 18.328], [9.531, 2.558, 22.045], [4.286, 10.289, 23.813], [3.872, 5.767, 14.423], [4.283, 5.036, 23.801], [4.329, 6.389, 20.012], [9.978, 6.754, 18.813], [2.54, 1.525, 17.537], [4.167, 7.829, 18.52], [9.533, 5.085, 21.844], [6.03, 2.557, 22.045], [7.781, 3.672, 22.327], [2.533, 7.811, 22.049], [4.241, 3.868, 20.085], [4.217, 2.911, 17.98], [2.532, 1.088, 23.439], [7.85, 9.182, 20.187], [0.782, 7.477, 23.86], [3.248, 7.617, 13.713], [3.976, 6.922, 11.886], [4.87, 3.267, 12.26], [6.47, 0.973, 16.182], [0.215, 2.342, 16.155], [9.57, 8.898, 14.342], [4.517, 9.883, 13.548], [7.793, 3.85, 20.211], [3.065, 0.397, 15.813], [6.42, 4.957, 14.639], [5.762, 7.838, 14.472], [7.582, 6.816, 16.216], [4.946, 2.027, 16.135], [4.572, 3.719, 14.532], [8.665, 10.264, 13.755], [5.161, 10.054, 16.034], [3.703, 1.094, 12.106], [0.37, 7.708, 16.313], [8.431, 5.845, 14.446], [1.15, 7.285, 13.823], [5.951, 8.916, 18.392], [7.86, 7.808, 18.266], [2.231, 6.834, 18.747]]}, "structure_after_r2SCAN": {"cell_angstrom": [10.5, 10.5, 29.0], "elements": "O Si Si O Si Si O O O O O O O O Si Si O Si O O Si O Si O O O O O O O O O Si Si Si Si O Si O O O O O O O O O Si Si Si O O Si O Si Si Si O O Si O Si O O O O O O O O Si O O O O Hf O Hf Hf O O Hf O O Hf O O O O O O O O O Hf O O O O Hf Hf O Hf Hf Hf O O Hf O Hf O O Hf Hf Hf O Hf O Hf Hf O Hf O O O O O O O O O O O O Hf O O Hf O O Hf Hf O O Ce O O Al O O O O Ce O O O O Ce Al O Ce O Ce O O Ce O", "tags": "00111101010010011110101010000111100000111001111110000100010111100000100121211221211121122222111212121221122221222221121211111112212111122221121211111111111111111111111", "positions_angstrom": [[3.792, 8.636, 7.526], [7.759, 6.128, 5.793], [9.742, 1.004, 9.224], [4.058, 7.682, 16.435], [10.418, 8.735, 8.724], [1.554, 10.097, 10.581], [2.529, 9.743, 5.597], [4.186, 5.425, 9.761], [0.84, 8.974, 7.4], [9.638, 7.369, 8.745], [9.82, 1.981, 7.929], [0.315, 0.647, 5.909], [0.84, 8.752, 10.074], [5.934, 2.507, 5.503], [5.158, 8.145, 8.267], [5.748, 9.559, 14.568], [8.656, 6.252, 12.299], [3.189, 1.103, 8.95], [6.658, 1.56, 12.076], [5.305, 6.587, 7.885], [0.566, 8.481, 14.833], [7.894, 6.068, 7.404], [4.907, 6.654, 10.615], [7.062, 10.428, 5.457], [7.453, 4.037, 11.756], [6.581, 5.103, 5.345], [7.075, 1.338, 7.655], [5.059, 8.904, 5.22], [7.426, 7.683, 5.384], [6.418, 0.202, 9.951], [5.02, 8.116, 9.858], [6.113, 2.791, 9.831], [7.852, 5.492, 11.139], [0.003, 4.905, 5.932], [1.467, 10.311, 6.682], [2.9, 5.617, 5.726], [6.392, 8.9, 7.525], [5.436, 4.038, 5.81], [3.108, 2.162, 10.182], [8.216, 9.997, 12.068], [8.619, 1.481, 10.281], [0.161, 3.307, 5.779], [8.515, 2.015, 5.606], [6.445, 6.227, 10.85], [9.434, 1.386, 14.076], [0.628, 0.853, 10.071], [8.002, 2.255, 16.119], [6.269, 3.019, 11.438], [6.085, 1.439, 8.911], [7.073, 1.446, 6.036], [10.377, 5.223, 7.531], [4.625, 1.343, 8.234], [3.629, 8.592, 5.89], [8.699, 5.199, 9.772], [6.535, 8.962, 5.886], [9.963, 1.967, 6.309], [4.356, 5.309, 8.15], [9.34, 4.038, 14.671], [9.2, 5.596, 5.211], [9.417, 2.497, 15.241], [3.047, 10.228, 9.86], [7.545, 0.561, 11.108], [9.376, 9.986, 8.752], [1.372, 5.433, 5.258], [4.016, 4.548, 5.139], [2.956, 5.472, 7.352], [5.168, 4.098, 7.426], [2.117, 0.875, 7.756], [2.511, 4.041, 18.148], [3.246, 7.139, 5.318], [9.157, 5.873, 8.384], [1.96, 10.274, 12.124], [4.375, 7.61, 23.807], [9.563, 4.036, 18.113], [0.877, 10.424, 23.762], [6.178, 10.591, 19.631], [4.288, 9.346, 20.149], [0.877, 3.804, 22.272], [4.377, 9.056, 22.285], [3.207, 1.993, 14.024], [6.129, 5.219, 21.79], [2.71, 5.295, 19.718], [7.135, 10.469, 14.63], [6.752, 0.992, 17.872], [4.376, 3.803, 22.274], [1.806, 9.572, 14.932], [9.634, 9.426, 18.097], [6.129, 10.469, 21.8], [0.876, 5.17, 23.747], [7.874, 10.423, 23.761], [7.879, 5.171, 23.747], [2.627, 5.218, 21.791], [7.851, 1.332, 20.046], [1.102, 1.444, 19.669], [2.721, 0.252, 19.632], [7.874, 2.366, 23.803], [7.767, 6.44, 19.751], [7.874, 7.61, 23.806], [9.641, 1.521, 18.243], [6.126, 6.466, 23.377], [5.561, 6.434, 15.956], [4.374, 2.364, 23.805], [0.877, 9.058, 22.287], [0.771, 2.761, 18.05], [7.953, 2.614, 18.456], [2.627, 2.689, 21.99], [9.627, 7.943, 21.995], [7.876, 9.057, 22.286], [9.625, 10.47, 21.805], [6.089, 5.288, 19.638], [6.126, 7.943, 21.994], [2.626, 10.47, 21.803], [9.626, 6.464, 23.377], [9.625, 1.222, 23.386], [2.626, 6.465, 23.377], [0.905, 9.343, 20.083], [9.512, 5.252, 19.705], [0.876, 2.366, 23.802], [9.649, 0.17, 19.704], [6.126, 1.218, 23.384], [2.662, 9.525, 17.99], [0.881, 8.279, 18.176], [5.872, 6.519, 17.964], [4.459, 1.33, 19.316], [0.856, 4.34, 20.122], [4.53, 4.613, 16.499], [6.213, 3.738, 18.272], [9.625, 2.691, 21.991], [4.38, 10.422, 23.759], [3.987, 5.866, 14.393], [4.377, 5.169, 23.747], [4.431, 6.509, 19.944], [10.072, 6.894, 18.778], [2.634, 1.67, 17.465], [4.261, 7.948, 18.46], [9.627, 5.218, 21.79], [6.124, 2.69, 21.991], [7.875, 3.805, 22.272], [2.627, 7.944, 21.995], [4.332, 3.992, 20.019], [4.305, 3.033, 17.963], [2.626, 1.22, 23.385], [7.943, 9.311, 20.121], [0.876, 7.61, 23.806], [3.306, 7.71, 13.724], [4.008, 6.974, 11.893], [4.886, 3.298, 12.238], [6.557, 1.088, 16.142], [0.303, 2.443, 16.119], [9.64, 9.0, 14.315], [4.542, 10.012, 13.546], [7.89, 3.978, 20.152], [3.146, 0.505, 15.79], [6.524, 5.072, 14.608], [5.841, 7.969, 14.422], [7.673, 6.94, 16.145], [5.04, 2.135, 16.091], [4.668, 3.826, 14.51], [8.726, 10.356, 13.72], [5.238, 10.163, 16.004], [3.633, 1.214, 12.104], [0.429, 7.812, 16.291], [8.547, 5.932, 14.414], [1.202, 7.356, 13.831], [6.036, 9.036, 18.34], [7.962, 7.941, 18.2], [2.328, 6.966, 18.702]]}, "run_times": ["melt and quench of 2 cells with the learned potential PET-MAD, 64 runs (167 atoms): 2,063 to 5,557 s each on 4 vCPUs (AMD EPYC, Intel Xeon).", "r²SCAN relaxation, 128 runs (167 atoms): 404 to 10,695 s each on 16 vCPUs (AMD EPYC, Intel Xeon).", "HSE06 single point, 3 runs (167 atoms): 471 to 1,102 s each on 16 vCPUs (AMD EPYC, Intel Xeon)."]}